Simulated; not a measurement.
{"formula": "CrP4", "space_group": "C2/c", "property": "Raman spectrum", "method": {"name": "harmonic modes at Γ, from force constants by displacements in r²SCAN", "program": "The DFT code, with our own scripts for the modes and their symmetries", "known_error": "In our tests on 11 magnets with a gap, ten of them with a U, half of 62 measured Raman lines were met within 1.2%, and nine in ten within 3.8%."}, "notes": ["Only a few kinds of bond are examined in naming a mode's motion, so it may also stretch others.", "Scattering by magnons is left out.", "The remaining notes are on the crystal's structure and ground state.", "r²SCAN can choose the wrong magnetic order, or give one to a crystal that really has none."], "caution": "The crystal's structure or ground state is in some doubt; see the notes after the results.", "structure": {"cell": {"a": 5.188, "b": 10.848, "c": 5.924, "beta": 111.21}, "sites": [["Cr", "4e", 0, 0.0699, 0.25], ["P", "8f", 0.2269, 0.2729, 0.8115], ["P", "8f", 0.2273, 0.4163, 0.319]], "relaxed_in": "r²SCAN", "starting_structure": "a calculated one from the Materials Project"}, "values": {"lines_allowed_by_symmetry": 15, "strongest_line_cm-1": null, "strongest_line_percent_of_area": null, "strongest_line_efficiency_1e-9_per_cm_per_sr": null, "total_efficiency_1e-9_per_cm_per_sr": null, "lines": [{"frequency_cm-1": 151, "symmetry": "Ag", "kinetic_energy_and_motion": "P 71%, Cr 29%"}, {"frequency_cm-1": 152, "symmetry": "Bg", "kinetic_energy_and_motion": "P 62%, Cr 38%"}, {"frequency_cm-1": 169, "symmetry": "Bg", "kinetic_energy_and_motion": "Cr 58%, P 42%"}, {"frequency_cm-1": 263, "symmetry": "Bg", "kinetic_energy_and_motion": "P 78%, Cr 22%"}, {"frequency_cm-1": 296, "symmetry": "Bg", "kinetic_energy_and_motion": "P 66%, Cr 34%; stretches Cr–P"}, {"frequency_cm-1": 301, "symmetry": "Ag", "kinetic_energy_and_motion": "P 92%"}, {"frequency_cm-1": 322, "symmetry": "Bg", "kinetic_energy_and_motion": "P 97%"}, {"frequency_cm-1": 328, "symmetry": "Ag", "kinetic_energy_and_motion": "Cr 59%, P 41%; stretches Cr–P"}, {"frequency_cm-1": 338, "symmetry": "Bg", "kinetic_energy_and_motion": "P 57%, Cr 43%; stretches Cr–P"}, {"frequency_cm-1": 433, "symmetry": "Ag", "kinetic_energy_and_motion": "P 98%; stretches P–P"}, {"frequency_cm-1": 438, "symmetry": "Bg", "kinetic_energy_and_motion": "P 99%; stretches P–P"}, {"frequency_cm-1": 446, "symmetry": "Bg", "kinetic_energy_and_motion": "P 100%; stretches P–P"}, {"frequency_cm-1": 446, "symmetry": "Ag", "kinetic_energy_and_motion": "P 99%; stretches P–P"}, {"frequency_cm-1": 477, "symmetry": "Ag", "kinetic_energy_and_motion": "P 99%; stretches P–P"}, {"frequency_cm-1": 518, "symmetry": "Ag", "kinetic_energy_and_motion": "P 99%; stretches P–P"}], "optical_modes_by_where_symmetry_allows_them": {"Raman": "7Ag + 8Bg", "infrared": "6Au + 6Bu"}}, "ground_state": {"method": "r²SCAN", "program": "dft", "energy_above_hull_meV_per_atom": 0, "magnetic_order": "antiferromagnetic"}, "notes_on_the_results": {"notes": ["The lines' areas aren't calculated. The DFT code gives a magnet's only in a GGA, and in PBEsol without a U this one has no gap, or almost none.", "A separate calculation of its harmonic spectrum, by frozen waves, found no imaginary mode at its own wavevectors.", "The remaining notes are on the crystal's structure and ground state.", "Calculated moments can open a gap as narrow as this crystal's in one that is really a metal, as r²SCAN's do in TaSe₂, though a real gap may also be wider."]}, "run_times": {"this_property": ["r²SCAN finite-difference Γ-point phonons with their ground state (20 atoms, 126 k-points, spin-polarised): 5.7 min on 16 vCPUs (AMD EPYC).", "PBEsol single point (20 atoms, 40 k-points, spin-polarised): 12 s on 4 vCPUs (AMD EPYC).", "Together these used 92 vCPU-minutes."]}}